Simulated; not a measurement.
{"formula": "RbAgUSe3", "space_group": "Cmcm", "property": "infrared spectrum", "method": {"name": "r²SCAN+rVV10, from the harmonic vibrations at Γ and the Born charges, with those charges from Berry phases, and with the electronic permittivity in HSE06", "program": "dft", "known_error": "In our tests of r²SCAN on 200 measured infrared and Raman lines of 41 crystals, half of the frequencies were within 1.6% and nine in ten within 7%, soft ones worst, but no intensity was compared with a measurement; none of those tests was on a magnet."}, "notes": ["By symmetry, the optical modes are 5Ag + 4B1g + B2g + 5B3g, seen in Raman spectra alone; 6B1u + 6B2u + 4B3u, seen in infrared spectra alone; and 2Au, seen in neither.", "Only a few kinds of bond are examined in naming a mode's motion, so it may also stretch others.", "The lines are at their harmonic, transverse frequencies. Stability away from Γ wasn't calculated. Intensities are areas, averaged over directions and for a mole of the formula as it's written. A relative one has the largest as 100, and is null where symmetry forbids the line. Brackets give the direction of the field that is absorbed. Only the main shares of the kinetic energy are given.", "The remaining notes are on the crystal's structure and ground state.", "A partly filled 5f shell has several states in r²SCAN, and a calculation can end in one that is up to 0.1 eV per atom above the lowest, with another gap and another ranking of the magnetic orders.", "The ground state's moments on uranium are the spins alone, without the orbital moments that spin–orbit coupling brings. The real moments on uranium, and their order, may be quite different, or they may vanish.", "r²SCAN puts the filled 5f levels of uranium too high and the empty ones too low, so the real gap may be much wider than r²SCAN's.", "With spin–orbit coupling a gap in r²SCAN+rVV10 is usually too narrow, so it needn't be nearer the real one than the gap without.", "r²SCAN+rVV10 can choose the wrong magnetic order, or give one to a crystal that really has none."], "caution": "Some of these results are doubtful; see the notes after them.", "structure": {"cell": {"a": 4.262, "b": 14.759, "c": 10.844}, "sites": [["Rb", "4c", 0, 0.2536, 0.25], ["Ag", "4c", 0, 0.5424, 0.25], ["U", "4a", 0, 0, 0], ["Se", "4c", 0, 0.9352, 0.25], ["Se", "8f", 0, 0.3731, 0.5408]], "relaxed_in": "r²SCAN+rVV10", "starting_structure": "a measured one from the Crystallography Open Database"}, "values": {"infrared_active_lines": 16, "strongest_line_cm-1": 134, "its_intensity_km_per_mol": 419, "total_intensity_km_per_mol": 959, "highest_polar_longitudinal_frequency_cm-1": 202, "lines": [{"frequency_cm-1": 41, "symmetry": "B1u (∥ c)", "relative_intensity": 0, "raman_active": false, "kinetic_energy": "U 53%, Se 36%"}, {"frequency_cm-1": 47, "symmetry": "Ag", "relative_intensity": null, "raman_active": true, "kinetic_energy": "Ag 58%, Se 31%"}, {"frequency_cm-1": 48, "symmetry": "Au", "relative_intensity": null, "raman_active": false, "kinetic_energy": "U 63%, Se 37%"}, {"frequency_cm-1": 49, "symmetry": "B2g", "relative_intensity": null, "raman_active": true, "kinetic_energy": "Se 100%"}, {"frequency_cm-1": 50, "symmetry": "B1g", "relative_intensity": null, "raman_active": true, "kinetic_energy": "Rb 44%, Ag 37%, Se 19%"}, {"frequency_cm-1": 63, "symmetry": "B3g", "relative_intensity": null, "raman_active": true, "kinetic_energy": "Rb 95%"}, {"frequency_cm-1": 63, "symmetry": "B1g", "relative_intensity": null, "raman_active": true, "kinetic_energy": "Se 63%, Ag 24%"}, {"frequency_cm-1": 63, "symmetry": "B3u (∥ a)", "relative_intensity": 0, "raman_active": false, "kinetic_energy": "Rb 36%, U 25%, Ag 22%"}, {"frequency_cm-1": 64, "symmetry": "B2u (∥ b)", "relative_intensity": 0, "raman_active": false, "kinetic_energy": "Ag 43%, Se 30%, U 24%"}, {"frequency_cm-1": 64, "symmetry": "B1u (∥ c)", "relative_intensity": 2, "raman_active": false, "kinetic_energy": "Rb 72%, U 18%"}, {"frequency_cm-1": 71, "symmetry": "B3u (∥ a)", "relative_intensity": 0, "raman_active": false, "kinetic_energy": "Rb 50%, Ag 42%"}, {"frequency_cm-1": 74, "symmetry": "B3g", "relative_intensity": null, "raman_active": true, "kinetic_energy": "Ag 55%, Se 41%"}, {"frequency_cm-1": 77, "symmetry": "B1g", "relative_intensity": null, "raman_active": true, "kinetic_energy": "Rb 42%, Se 40%, Ag 17%"}, {"frequency_cm-1": 83, "symmetry": "Ag", "relative_intensity": null, "raman_active": true, "kinetic_energy": "Rb 86%"}, {"frequency_cm-1": 86, "symmetry": "B1u (∥ c)", "relative_intensity": 9, "raman_active": false, "kinetic_energy": "Ag 41%, U 30%, Se 26%"}, {"frequency_cm-1": 90, "symmetry": "B2u (∥ b)", "relative_intensity": 10, "raman_active": false, "kinetic_energy": "Rb 83%"}, {"frequency_cm-1": 106, "symmetry": "B2u (∥ b)", "relative_intensity": 0, "raman_active": false, "kinetic_energy": "U 75%"}, {"frequency_cm-1": 132, "symmetry": "B3g", "relative_intensity": null, "raman_active": true, "kinetic_energy": "Se 92%"}, {"frequency_cm-1": 132, "symmetry": "Au", "relative_intensity": null, "raman_active": false, "kinetic_energy": "Se 63%, U 37%"}, {"frequency_cm-1": 134, "symmetry": "B3u (∥ a)", "relative_intensity": 100, "raman_active": false, "kinetic_energy": "Se 61%, U 39%"}, {"frequency_cm-1": 142, "symmetry": "Ag", "relative_intensity": null, "raman_active": true, "kinetic_energy": "Se 89%"}, {"frequency_cm-1": 145, "symmetry": "B1u (∥ c)", "relative_intensity": 60, "raman_active": false, "kinetic_energy": "Se 58%, U 28%"}, {"frequency_cm-1": 149, "symmetry": "Ag", "relative_intensity": null, "raman_active": true, "kinetic_energy": "Se 78%, Ag 20%", "motion": "stretches Ag–Se"}, {"frequency_cm-1": 151, "symmetry": "B2u (∥ b)", "relative_intensity": 2, "raman_active": false, "kinetic_energy": "Se 93%"}, {"frequency_cm-1": 156, "symmetry": "B1g", "relative_intensity": null, "raman_active": true, "kinetic_energy": "Se 78%, Ag 21%", "motion": "stretches Ag–Se"}, {"frequency_cm-1": 158, "symmetry": "B3u (∥ a)", "relative_intensity": 2, "raman_active": false, "kinetic_energy": "Se 79%, Ag 20%", "motion": "stretches Ag–Se"}, {"frequency_cm-1": 160, "symmetry": "B2u (∥ b)", "relative_intensity": 2, "raman_active": false, "kinetic_energy": "Se 60%, U 34%"}, {"frequency_cm-1": 162, "symmetry": "B1u (∥ c)", "relative_intensity": 27, "raman_active": false, "kinetic_energy": "Se 71%, U 29%"}, {"frequency_cm-1": 174, "symmetry": "Ag", "relative_intensity": null, "raman_active": true, "kinetic_energy": "Se 96%"}, {"frequency_cm-1": 176, "symmetry": "B3g", "relative_intensity": null, "raman_active": true, "kinetic_energy": "Se 94%"}, {"frequency_cm-1": 182, "symmetry": "B2u (∥ b)", "relative_intensity": 12, "raman_active": false, "kinetic_energy": "Se 63%, U 24%", "motion": "stretches Ag–Se"}, {"frequency_cm-1": 190, "symmetry": "B3g", "relative_intensity": null, "raman_active": true, "kinetic_energy": "Se 72%, Ag 28%", "motion": "stretches Ag–Se"}, {"frequency_cm-1": 192, "symmetry": "B1u (∥ c)", "relative_intensity": 0, "raman_active": false, "kinetic_energy": "Se 64%, Ag 29%", "motion": "stretches Ag–Se"}]}, "ground_state": {"method": "r²SCAN+rVV10", "program": "dft", "energy_above_hull_meV_per_atom": 0, "magnetic_order": "ferromagnetic", "kind_of_order_is_decided_in_this_method": false}, "notes_on_the_results": {"notes": ["The field's k-mesh was a little too coarse. So HSE06's response is corrected by half of the change that PBEsol+U shows from that mesh to a converged one, since HSE06's electronic permittivity changed by about that share in our tests. Uncorrected, the mean electronic permittivity is 5.80. In our tests HSE06's electronic permittivity was 5% below the measured one in MnO, and 7 to 25% below PBEsol+U's in four oxides.", "The Born charges, as means over directions and each element's atoms, are 1.35 for Rb, 0.37 for Ag, 4.46 for U and −2.06 for Se. A line's dipole needn't follow from the mean Born charges, since their principal values run from 1.07 to 1.75 for Rb, from 1.75 to 6.01 for U and from −4.14 to −0.85 for Se.", "Spin–orbit coupling closes the gap in r²SCAN+rVV10, so these values, which leave it out, may be far off.", "The remaining notes are on the crystal's structure and ground state.", "The magnetic order is undecided, since the lowest states are too close to rank with confidence.", "The magnetic order is in doubt, since the runs that ranked the orders may have filled the orbitals differently."]}, "run_times": {"this_property": ["r²SCAN+rVV10 finite-difference Γ-point phonons with their ground state (12 atoms, 120 k-points, spin-polarised): 18 min on 16 vCPUs (AMD EPYC).", "r²SCAN+rVV10 single point with Berry-phase polarisation, 11 runs (12 atoms, 324 k-points, spin-polarised): 4.6 to 26 min each on 16 vCPUs, summing to 2.3 h.", "r²SCAN+rVV10 single point with Berry-phase polarisation, 5 runs (12 atoms, 324 k-points, spin-polarised): 21 to 30 min each on 32 vCPUs (Intel Xeon), summing to 2.1 h.", "r²SCAN+rVV10 single point with Berry-phase polarisation, with its SCF unconverged, 5 runs (12 atoms, 324 k-points, spin-polarised): 12 to 32 min each on 16 vCPUs, summing to 1.8 h.", "HSE06 single point (12 atoms, 24 k-points, spin-polarised): 21 min on 16 vCPUs (Intel Xeon).", "HSE06 DFPT permittivity and Born charges with their ground state (12 atoms, 24 k-points, spin-polarised): 42 min on 32 vCPUs (Intel Xeon).", "PBEsol+U single point, 5 runs (12 atoms, spin-polarised): from 26 s (20 k-points, light settings) to 6.5 min (48 k-points) on 4 vCPUs, summing to 12 min.", "PBEsol+U search for the lowest filling of the orbitals, 2 runs (12 atoms, 10 k-points, spin-polarised, light settings): 25 s to 9.7 min each on 4 vCPUs.", "PBEsol+U single point with band energies, 2 runs (12 atoms, 120 k-points, spin-polarised): 20 s (bands at 22 k-points) and 65 s (bands at 81 k-points) on 16 vCPUs.", "PBEsol+U DFPT permittivity and Born charges with their ground state (12 atoms, 24 k-points, spin-polarised): 2.3 min on 16 vCPUs (AMD EPYC).", "PBEsol+U DFPT permittivity and Born charges with their ground state (12 atoms, 81 k-points, 864-point k-mesh for the field's response in a reduced basis, spin-polarised): 7.9 min on 32 vCPUs (Intel Xeon).", "Together these used 170 vCPU-hours."]}}